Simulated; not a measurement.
{"material": "amorphous SiO₂/largely crystalline HfO₂ with an oxide layer of 75% Nb and 25% Ga", "family": "dipole layers between amorphous silica and largely crystalline hafnia", "design": {"dopant": "Ga", "codopant": "Nb", "share": 75}, "added_cations_1e14_per_cm2": {"Ga": 1.81, "Nb": 5.44}, "method": "Learned potentials made this structure. NEP89 quenched the two films, and PET-MAD relaxed them, and then, with every mass set to 25 u, melted the middle of the stack at 5000 K, held it at 3200 K for 4.5 ps, cooled it to 1400 K in 9 ps and then to 100 K, and relaxed it. r²SCAN at 500 eV (PAW, Γ point, dipole correction) then relaxed it for up to 12 steps, towards 0.12 eV/Å. Atoms tagged 0 stayed where the potentials put them, and those tagged 2 moved as one body. The undoped stacks' and crystalline oxides' values were calculated beforehand in the DFT code, with the same PAW files. A threshold shift is the vacuum step of a blank, which is the same stack with a layer of HfO₂, less this stack's.", "check_against_measurements": "This method missed its check: for six elements, differences between mean shifts were 0.32 V off, where 0.25 was allowed and predicting no change gives 0.44. That supports a large change's direction, and not its size. The other quantities are unchecked. No measured shift was compared for Ga. No measured shift was compared for Nb.", "limits": "There is no silicon channel, gate metal or fixed charge, and the layer was put at the interface by hand. The potentials have no explicit long-range electrostatics. PET-MAD's energies favour large dipoles more than r²SCAN's do, so it probably exaggerates differences between layers. The slab's free faces can set its gap. The melt's height is fixed by an assumed volume for each oxide, which the added thickness mostly repeats.", "note": "This is one small glass. Its step scatters from glass to glass by 0.6 to 1.2 V, depending on the layer, so only the mean of many is a prediction. A state's shares are as the DFT code divides it among the atoms, and another division would give other shares.", "zero_of_the_shifts": "The blank only adds HfO₂ to HfO₂, which should shift nothing, yet its vacuum step lies 0.26 ± 0.05 V from that of the stack with no layer, for an unknown cause. So the zero of these shifts is unsure by about that much, and those from the blank were mostly more negative than the measured ones. This layer's mean shift is negative from the blank and positive from the stack with no layer, so the calculation doesn't show which way it moves a threshold.", "threshold_shift_of_all_cells_V": {"mean": -0.053, "standard_error": 0.064, "cells": 125, "mean_from_the_stack_with_no_layer": 0.201}, "r2SCAN": {"vacuum_step_hafnia_less_silica_eV": -1.72, "slab_gap_eV": 3.757, "highest_filled_state_shares": {"Si": 0.01, "O": 0.95, "Hf": 0.01, "Ga": 0.01, "Nb": 0.01}, "lowest_empty_state_shares": {"Si": 0.0, "O": 0.36, "Hf": 0.08, "Ga": 0.01, "Nb": 0.55}, "threshold_shift_V": -0.363, "largest_force_left_eV_per_angstrom": 0.22, "dopants": {"Ga": {"effective_coordination_number": 3.97, "oxygen_bond_angstrom": 1.863, "share_of_its_oxygens_on_Si": 0.14, "share_of_its_oxygens_on_Hf": 0.57}, "Nb": {"effective_coordination_number": 4.81, "oxygen_bond_angstrom": 1.926, "share_of_its_oxygens_on_Si": 0.53, "share_of_its_oxygens_on_Hf": 0.4}}, "Si_O_Si_bridges": 38, "oxygens_on_one_Si": 20, "O_O_bonds": 0}, "structure_from_the_learned_potentials": {"cell_angstrom": [10.5, 10.5, 29.0], "elements": "Si Si Si O O Si O Si O O O O O Si O Si O Si O O O Si O O Si O O O O O Si Si Si O Si Si O Si O O O O Si O Si O O O O O Si Si O O O Si Si O O O Si O O Si O O O O O O O O Hf O O O Hf O O O O O O O O O O O Hf Hf O O O O Hf O Hf Hf Hf Hf Hf O O O O Hf O Hf O Hf Hf O O O O Hf O O Hf O Hf Hf Hf O O Hf Hf O Hf Hf O O O O Hf O O O O O O O O O Ga O O Nb O O O O O Nb Nb O O O O Ga Nb O O O Nb O O O Nb O", "tags": "10000010011110101010001000001111110011000001101000111111111011110110100012221221221222211111122111212121121212221121112221122111221221211122122111111111111111111111111111", "positions_angstrom": [[4.305, 5.923, 11.491], [4.351, 6.326, 8.644], [2.448, 8.462, 7.796], [2.838, 4.144, 5.956], [7.627, 9.33, 5.098], [5.653, 1.527, 7.545], [5.151, 0.675, 8.842], [7.677, 0.293, 5.792], [6.146, 0.677, 6.226], [4.977, 1.896, 11.494], [7.896, 7.777, 12.293], [3.771, 6.58, 10.12], [3.172, 6.092, 12.626], [7.079, 5.138, 5.898], [8.349, 10.214, 11.408], [1.261, 4.443, 6.205], [2.12, 4.161, 10.141], [0.442, 7.311, 6.146], [3.23, 9.977, 10.756], [1.574, 8.473, 6.412], [0.241, 3.421, 5.404], [9.214, 2.897, 5.721], [2.393, 2.815, 12.541], [8.537, 1.519, 5.062], [8.112, 7.9, 5.728], [5.745, 7.101, 8.486], [7.882, 7.853, 7.349], [10.353, 6.924, 7.597], [10.077, 3.78, 10.297], [3.413, 7.853, 14.444], [0.084, 7.536, 9.091], [9.536, 10.143, 10.303], [7.375, 6.507, 11.439], [0.328, 6.154, 9.903], [7.291, 6.694, 8.338], [4.309, 4.074, 6.634], [6.266, 1.02, 16.394], [4.754, 8.744, 14.579], [3.362, 9.729, 8.144], [4.557, 2.524, 6.946], [8.149, 4.062, 5.336], [8.451, 0.153, 7.21], [8.473, 1.536, 8.078], [9.509, 8.65, 9.609], [3.667, 0.243, 9.37], [7.405, 5.312, 7.49], [1.453, 8.384, 9.065], [3.285, 7.091, 7.71], [7.002, 2.208, 8.148], [9.685, 7.836, 5.294], [2.301, 7.228, 13.431], [1.34, 1.817, 13.317], [7.805, 6.61, 9.854], [4.565, 4.38, 11.088], [0.532, 10.259, 10.915], [4.874, 0.313, 16.767], [1.887, 9.822, 11.698], [9.218, 0.974, 9.413], [7.814, 5.78, 14.729], [4.376, 4.826, 8.069], [6.21, 2.289, 12.486], [5.781, 6.511, 11.778], [1.908, 0.337, 12.972], [0.74, 4.626, 9.452], [0.984, 4.418, 7.825], [2.931, 1.69, 9.564], [1.828, 8.33, 12.321], [9.368, 2.627, 7.318], [0.138, 9.562, 18.222], [7.318, 6.586, 5.164], [1.026, 5.926, 5.568], [5.529, 4.662, 5.708], [1.462, 9.606, 19.78], [4.024, 6.331, 22.116], [6.511, 1.085, 23.875], [4.024, 9.83, 22.118], [7.37, 2.676, 19.977], [6.553, 6.331, 21.918], [1.306, 6.327, 21.939], [8.134, 6.201, 18.119], [6.51, 4.582, 23.872], [3.711, 1.077, 23.936], [7.992, 4.654, 19.976], [8.951, 8.079, 23.938], [1.265, 4.578, 23.895], [6.511, 8.087, 23.868], [9.28, 2.824, 22.124], [5.71, 5.197, 16.027], [6.7, 9.764, 19.674], [4.034, 8.134, 18.649], [5.288, 9.846, 18.077], [5.713, 6.862, 18.047], [2.867, 4.408, 15.704], [6.553, 9.838, 21.914], [2.562, 6.328, 23.519], [8.045, 0.761, 19.954], [1.758, 6.097, 19.788], [9.507, 4.677, 18.455], [10.398, 1.076, 22.419], [9.388, 0.654, 18.325], [7.804, 9.829, 23.503], [2.672, 7.865, 20.158], [1.307, 9.829, 21.938], [5.487, 1.294, 20.3], [1.137, 3.009, 17.799], [2.562, 2.826, 23.518], [7.867, 7.972, 19.968], [10.395, 4.576, 22.421], [5.307, 4.62, 20.313], [7.803, 6.329, 23.506], [2.562, 9.828, 23.519], [9.28, 9.827, 22.122], [0.075, 8.114, 20.279], [2.984, 1.753, 19.697], [6.555, 2.827, 21.916], [1.308, 2.774, 19.826], [0.182, 4.542, 20.214], [5.669, 3.503, 13.414], [7.803, 2.825, 23.505], [3.711, 8.078, 23.935], [5.142, 4.58, 22.399], [7.065, 6.801, 16.352], [6.723, 6.278, 19.764], [1.308, 2.822, 21.936], [4.026, 2.829, 22.12], [9.398, 7.952, 18.54], [7.825, 1.15, 15.255], [3.104, 6.41, 18.022], [5.141, 8.082, 22.397], [5.143, 1.08, 22.399], [2.766, 9.6, 18.338], [1.266, 8.079, 23.896], [8.949, 4.575, 23.936], [2.716, 4.322, 20.006], [10.396, 8.078, 22.421], [9.127, 2.711, 18.758], [0.338, 0.95, 20.098], [4.307, 9.988, 15.495], [1.267, 1.08, 23.896], [8.953, 1.075, 23.937], [1.532, 2.071, 14.914], [9.281, 6.328, 22.126], [3.71, 4.58, 23.934], [9.355, 1.062, 16.457], [6.669, 4.268, 14.695], [3.85, 3.676, 17.827], [5.454, 9.104, 13.156], [2.426, 2.779, 16.434], [10.353, 2.143, 12.767], [8.272, 9.753, 14.365], [1.021, 6.719, 14.305], [9.953, 4.698, 13.472], [7.95, 3.029, 14.919], [4.417, 3.026, 19.488], [9.256, 3.639, 12.019], [8.066, 9.558, 18.094], [5.92, 8.047, 15.446], [6.121, 2.929, 18.536], [5.339, 8.157, 20.254], [4.062, 5.278, 16.892], [7.336, 9.528, 12.861], [6.692, 0.971, 13.351], [3.659, 1.396, 16.889], [7.66, 2.646, 11.765], [3.367, 2.94, 10.967], [9.976, 4.766, 16.383], [9.118, 7.381, 16.148], [8.075, 5.154, 11.882], [9.847, 5.916, 14.994], [0.266, 6.334, 18.432]]}, "structure_after_r2SCAN": {"cell_angstrom": [10.5, 10.5, 29.0], "elements": "Si Si Si O O Si O Si O O O O O Si O Si O Si O O O Si O O Si O O O O O Si Si Si O Si Si O Si O O O O Si O Si O O O O O Si Si O O O Si Si O O O Si O O Si O O O O O O O O Hf O O O Hf O O O O O O O O O O O Hf Hf O O O O Hf O Hf Hf Hf Hf Hf O O O O Hf O Hf O Hf Hf O O O O Hf O O Hf O Hf Hf Hf O O Hf Hf O Hf Hf O O O O Hf O O O O O O O O O Ga O O Nb O O O O O Nb Nb O O O O Ga Nb O O O Nb O O O Nb O", "tags": "10000010011110101010001000001111110011000001101000111111111011110110100012221221221222211111122111212121121212221121112221122111221221211122122111111111111111111111111111", "positions_angstrom": [[4.49, 5.883, 11.442], [4.351, 6.326, 8.644], [2.448, 8.462, 7.796], [2.838, 4.144, 5.956], [7.627, 9.33, 5.098], [5.653, 1.527, 7.545], [5.202, 0.635, 8.825], [7.677, 0.293, 5.792], [6.146, 0.677, 6.226], [5.051, 1.886, 11.438], [8.104, 7.754, 12.219], [3.854, 6.593, 10.145], [3.435, 6.039, 12.643], [7.079, 5.138, 5.898], [8.381, 10.211, 11.235], [1.261, 4.443, 6.205], [2.255, 4.221, 10.063], [0.442, 7.311, 6.146], [3.305, 10.003, 10.73], [1.574, 8.473, 6.412], [0.241, 3.421, 5.404], [9.214, 2.897, 5.721], [2.393, 2.754, 12.346], [8.537, 1.519, 5.062], [8.112, 7.9, 5.728], [5.745, 7.101, 8.486], [7.882, 7.853, 7.349], [10.353, 6.924, 7.597], [10.237, 3.72, 10.392], [3.854, 7.919, 14.326], [0.116, 7.497, 9.088], [9.637, 10.132, 10.212], [7.534, 6.469, 11.423], [0.348, 6.119, 9.901], [7.291, 6.694, 8.338], [4.309, 4.074, 6.634], [6.967, 1.147, 15.976], [5.176, 8.849, 14.304], [3.362, 9.729, 8.144], [4.557, 2.524, 6.946], [8.149, 4.062, 5.336], [8.451, 0.153, 7.21], [8.473, 1.536, 8.078], [9.551, 8.636, 9.555], [3.714, 0.243, 9.342], [7.405, 5.312, 7.49], [1.486, 8.344, 9.08], [3.285, 7.091, 7.71], [7.002, 2.208, 8.148], [9.685, 7.836, 5.294], [2.685, 7.27, 13.387], [1.496, 1.758, 13.286], [7.877, 6.537, 9.825], [4.74, 4.362, 10.974], [0.598, 10.191, 10.918], [5.582, 0.476, 16.444], [1.987, 9.782, 11.668], [9.347, 0.977, 9.344], [8.331, 5.869, 14.535], [4.376, 4.826, 8.069], [6.361, 2.266, 12.345], [5.946, 6.488, 11.772], [2.007, 0.263, 12.961], [0.806, 4.601, 9.465], [0.984, 4.418, 7.825], [3.0, 1.704, 9.485], [2.079, 8.285, 12.273], [9.368, 2.627, 7.318], [0.788, 9.709, 17.874], [7.318, 6.586, 5.164], [1.026, 5.926, 5.568], [5.529, 4.662, 5.708], [2.106, 9.74, 19.448], [4.763, 6.459, 21.784], [7.25, 1.213, 23.543], [4.763, 9.958, 21.785], [8.055, 2.785, 19.653], [7.293, 6.459, 21.586], [2.046, 6.455, 21.607], [8.699, 6.277, 17.797], [7.25, 4.71, 23.54], [4.451, 1.205, 23.604], [8.65, 4.784, 19.711], [9.69, 8.207, 23.606], [2.005, 4.706, 23.563], [7.25, 8.215, 23.536], [10.02, 2.952, 21.791], [6.176, 5.449, 15.608], [7.401, 9.926, 19.34], [4.688, 8.319, 18.337], [5.985, 10.022, 17.756], [6.327, 7.058, 17.708], [3.336, 4.542, 15.358], [7.292, 9.966, 21.582], [3.302, 6.456, 23.186], [8.779, 0.882, 19.623], [2.385, 6.283, 19.434], [10.109, 4.815, 18.192], [11.138, 1.204, 22.086], [10.055, 0.812, 17.944], [8.543, 9.957, 23.171], [3.37, 8.016, 19.837], [2.047, 9.957, 21.605], [6.247, 1.415, 19.957], [1.818, 3.076, 17.497], [3.302, 2.954, 23.186], [8.567, 8.105, 19.586], [11.135, 4.704, 22.089], [6.005, 4.755, 19.97], [8.543, 6.457, 23.173], [3.302, 9.956, 23.187], [10.019, 9.955, 21.789], [0.8, 8.185, 19.912], [3.736, 1.953, 19.369], [7.295, 2.955, 21.583], [2.03, 2.932, 19.512], [0.876, 4.683, 19.897], [5.864, 3.465, 13.337], [8.543, 2.953, 23.172], [4.45, 8.206, 23.602], [5.881, 4.708, 22.067], [7.597, 6.995, 16.048], [7.384, 6.427, 19.427], [2.047, 2.95, 21.604], [4.766, 2.957, 21.787], [10.035, 8.089, 18.113], [8.494, 1.337, 14.771], [3.696, 6.637, 17.647], [5.88, 8.21, 22.065], [5.882, 1.208, 22.066], [3.442, 9.804, 18.052], [2.006, 8.208, 23.563], [9.689, 4.703, 23.604], [3.399, 4.523, 19.627], [11.136, 8.206, 22.088], [9.805, 2.844, 18.463], [1.063, 1.099, 19.777], [4.868, 10.055, 15.316], [2.006, 1.208, 23.563], [9.692, 1.203, 23.605], [1.994, 2.075, 14.803], [10.02, 6.456, 21.794], [4.449, 4.708, 23.601], [9.912, 1.34, 16.1], [7.071, 4.47, 14.243], [4.517, 3.904, 17.431], [5.639, 9.236, 12.8], [3.067, 2.889, 16.122], [10.419, 2.011, 12.969], [8.769, 9.917, 14.088], [1.491, 6.78, 14.348], [10.394, 4.822, 13.213], [8.438, 3.224, 14.104], [5.114, 3.228, 19.061], [9.362, 3.571, 12.101], [8.723, 9.731, 17.726], [6.561, 8.22, 14.907], [6.831, 3.074, 18.167], [6.046, 8.296, 19.922], [4.537, 5.495, 16.455], [7.576, 9.522, 12.76], [6.93, 0.976, 13.19], [4.411, 1.602, 16.59], [7.768, 2.648, 11.54], [3.475, 2.956, 10.858], [10.446, 4.736, 16.13], [9.644, 7.516, 15.92], [8.16, 5.112, 11.981], [10.322, 5.93, 14.779], [0.884, 6.444, 18.061]]}, "run_times": ["melt and quench of 2 cells with the learned potential PET-MAD, 64 runs (170 atoms): 2,083 to 6,668 s each on 4 vCPUs (AMD EPYC, Intel Xeon).", "r²SCAN relaxation, 128 runs (170 atoms): 102 to 1,479 s each on 16 vCPUs (AMD EPYC, Intel Xeon).", "HSE06 single point, 4 runs (170 atoms): 487 to 857 s each on 16 vCPUs (AMD EPYC, Intel Xeon)."]}